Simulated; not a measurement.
{"property": "adsorption energy", "adsorbate": "SiH3", "adsorbate_name": "silyl radical", "adsorbate_formula": "H3Si", "surface": "Ru(0001), with a quarter layer of O in hcp hollows (2×2)", "series": ["Adsorption of SiHx on Ru(0001), with a quarter layer of O in hcp hollows (2×2), changing the number of H", "Adsorption of SiH3 on the metals, nitrides and oxides that meet in selective deposition, changing the surface", "Adsorption of SiH3 on Ru(0001), changing how the surface is ended"], "definition": "The energy of the slab with one adsorbate, less those of the relaxed clean slab and the free adsorbate, so that a negative one means binding. It has no zero-point, thermal or spin–orbit term.", "method": "Plane-wave PAW DFT, with a dipole correction and Gaussian smearing of 0.2 eV, extrapolated to none. r²SCAN+rVV10 relaxed the slabs at a cutoff of 570 eV with a shifted 2×2 mesh, and their energies are single points with a shifted 3×3 mesh. rev-vdW-DF2, vdW-DF2 and RPBE each relaxed the lowest structure and its references again, with no search of its own (so a looser form may be lower in it) and with the slab scaled to its own lattice, at 510 eV (570 for vdW-DF2). The free adsorbate is in a box, at Γ with 0.01 eV of smearing. The DFT code's cutoffs are the middle of a smooth edge, and its single points have its search for lower electronic states. The slab's runs have no spin, and that with the adsorbate was tested for a magnetic state.", "slab": "The slab was cut from the bulk crystal, with 4 atomic layers. The lowest 2 are held at the bulk's places. Its cell has 64 Ru and 4 O, and one adsorbate on one side, which is 0.99 per nm².", "search": "The learned potential PET-MAD with D3 and another learned potential proposed poses from 208 starts and 48 further moves. DFT took a few steps in 12 trials, and went on to relax 4. The search was for the whole molecule, and didn't look for its reactions, whose products may lie much lower. Starts were put in contact, so a barrier may lie between the gas and a structure here.", "known_errors": "This sort of face wasn't checked against measurements. On others r²SCAN+rVV10 mostly bound small adsorbates too strongly, with mean errors of 23% for atoms, radicals and CO on bare metals, 31% for other molecules there and 41% on bare conducting compounds. Against the RPA on its own structures, on Cu, Ru, Mo and TiN, r²SCAN+rVV10 bound molecules more strongly by 0.42 eV on average (44%, in 38 cases), and atoms and radicals by 0.45 eV (12%, in 17). rev-vdW-DF2 did so by 21% and 13%. In 70 random cases, two searches that were at least as thorough as this one differed by over 0.05 eV in five (by up to 1.2 eV, or about 50%), and in a sixth only one of them found a minimum with the molecule whole. So a lower structure is missed in a few per cent or more. In 25 cases, 1.3 to 2 times the area moved the energy by 0.02 eV on average (1%), and 0.19 at most. On ten metallic faces two more held layers moved CO's and O's energies by 0.06 eV on average (2%), and by 0.13 at most.", "adsorption_energy_eV": {"r²SCAN+rVV10": -3.24, "rev-vdW-DF2": -3.09, "vdW-DF2": -2.22, "RPBE": -2.38}, "agreement": "The 4 functionals agree on the sign. They span 1.02 eV, or 31% of r²SCAN+rVV10's value.", "lower_product_from_another_start": {"about": "So in r²SCAN+rVV10 the whole adsorbate is at best metastable. The barrier to this wasn't calculated and may be high, and other products may lie lower.", "binding": "It is split into SiH2 (bonded to the surface's O and Ru) and H (bonded to the surface's Ru). Within the adsorbate 1 Si–H bond opened. Within the slab 2 Ru–O bonds opened.", "energy_from_the_same_zero_eV": {"r²SCAN+rVV10": -4.13, "rev-vdW-DF2": -3.92, "vdW-DF2": -2.83, "RPBE": -3.28}}, "in_r²SCAN+rVV10": {"geometry": {"about": "A bond here is a distance within 0.4 Å of the sum of two covalent radii, or 0.3 Å with H.", "binding": "Its Si is bonded to 3 Ru of the surface; 1 of its H is bonded to 1 Ru of the surface.", "bonds_to_the_surface": {"adsorbate Si (which had bonds to 3 H) to surface Ru (which had 1 O among its neighbours)": {"ang": [2.44, 2.72], "bond_index_ICOBI": [0.52, 0.21]}, "adsorbate Si (which had bonds to 3 H) to surface Ru": {"ang": [2.46], "bond_index_ICOBI": [0.35]}, "adsorbate H (which had bonds to 1 Si) to surface Ru": {"ang": [1.72], "bond_index_ICOBI": [0.31]}}, "height_of_its_lowest_Si_over_the_outermost_O_ang": 0.89, "its_most_changed_bonds_free_and_adsorbed_ang": {"Si–H": [[1.482, 1.705], [1.482, 1.487], [1.482, 1.485]]}, "angles_free_and_adsorbed_deg": {"at its bonded Si": [[111.5, 111.5, 111.5], [98.4, 101.1, 105.6]]}, "largest_move_in_the_slab_but_for_H_ang": {"O": 0.14}, "shortest_distance_to_its_periodic_images_ang": 8.55}, "parts_of_the_energy_eV": {"straining_the_slab": 0.22, "straining_the_adsorbate": 0.47, "joining_the_two_in_those_shapes": -3.93}, "rVV10's_term_within_the_whole_eV": -0.3, "bader_charges_e": {"net_on_the_adsorbate's_atoms": 0.22, "at_its_closest_bonds_before_and_after": {"adsorbate H (which had bonds to 1 Si)": [-0.69, -0.48], "surface Ru": [-0.01, -0.05], "adsorbate Si (which had bonds to 3 H)": [2.07, 2.0], "surface Ru (which had 1 O among its neighbours)": [0.24, 0.05]}}, "dipole_of_the_free_adsorbate_debye": 0.02, "work_function_clean_and_covered_eV": [5.29, 5.18], "d_band_centre_of_the_clean_site_from_the_fermi_level_eV": {"Ru": -1.81}, "moments_muB": {"free_adsorbate": 1.0, "clean_slab": 0.0, "slab_with_the_adsorbate": 0.0, "of_which_on_the_adsorbate_by_hirshfeld": 0.0}, "vibrations": {"about": "Harmonic and unscaled. The slab is fixed but for atoms bonded to the adsorbate (unless 6.5 or more times as heavy as their partner), so some modes are partly the slab's. The zero-point change is with all of it fixed. The adsorbed list has only modes with over 12% of their kinetic energy on the adsorbate. Modes against the surface are rough, and those under 100 cm⁻¹ aren't listed.", "free_per_cm": [2242, 2241, 2203, 932, 931, 718], "adsorbed_per_cm": [2190, 2184, 1628, 1136, 969, 634, 602, 490, 356, 313, 223, 208, 152, 148, 121], "change_of_zero_point_energy_on_adsorption_eV": 0.09}, "structure": {"about": "In Å, from the slab's nearest atom, with z along the outward normal.", "cell_ang": [[10.788, 0.0, 0.0], [-5.394, 9.343, 0.0], [0.0, 0.0, 24.0]], "adsorbate": ["Si 0.21 -1.38 2.03", "H -0.16 0.25 1.69", "H -0.99 -1.79 2.80", "H 1.28 -1.16 3.03"], "nearest_atoms_of_the_slab": ["Ru 0.00 0.00 0.00", "Ru 1.31 -2.40 0.10", "O -2.77 -1.57 1.12", "O 2.86 -1.57 1.14", "Ru -1.30 -2.43 0.02", "O 0.02 3.10 1.13", "Ru -1.42 2.28 0.00", "Ru -2.70 0.07 -0.01", "Ru 1.45 2.27 0.00", "Ru 2.73 0.06 -0.01", "Ru 0.01 -4.62 -0.01"]}}, "as_the_other_functionals_relaxed_it": {"rev-vdW-DF2": {"lattice_longer_by_percent": 0.5, "bond_from_its_Si_to_Ru_ang": 2.46}, "vdW-DF2": {"lattice_longer_by_percent": 3.6, "bond_from_its_Si_to_Ru_ang": 2.5}, "RPBE": {"lattice_longer_by_percent": 1.4, "bond_from_its_Si_to_Ru_ang": 2.47}}, "orbital_levels_from_the_vacuum_eV": {"about": "An empty level within 1.2 eV of the vacuum is left out.", "r²SCAN+rVV10": {"free_adsorbate": {"highest_filled": -5.62, "lowest_empty": -2.9}}}, "runs_below": "They are those on the slab with its adsorbate, and any that ran out of memory. The references' had like inputs, and are left out with their warnings. The first steps were stopped after six on purpose, which the DFT code can call a failure.", "run_times": ["relaxations with a learned potential, and not DFT (72 atoms): 16 s on one shared H100.", "search for poses with the learned potential PET-MAD-S 1.6.0 and D3 (72 atoms): 678 s on 16 vCPUs (AMD EPYC).", "r²SCAN+rVV10 first steps from several poses in the DFT code, 4 runs (72 atoms): 296 to 1,334 s each on 8 vCPUs (AMD EPYC, Intel Xeon).", "r²SCAN+rVV10 relaxation, 4 runs (72 atoms): 123 to 254 s each on 8 vCPUs (AMD EPYC).", "r²SCAN+rVV10 forces at displaced structures, for vibrations, in the DFT code (72 atoms): 3,755 s on 8 vCPUs (Intel Xeon).", "r²SCAN+rVV10 single point (72 atoms): 1,064 s on 16 vCPUs (AMD EPYC).", "r²SCAN+rVV10 single point (72 atoms): 333 s on 8 vCPUs (AMD EPYC).", "rev-vdW-DF2 relaxation, 2 runs (72 atoms): 110 to 151 s each on 8 vCPUs (Intel Xeon).", "rev-vdW-DF2 single point, 2 runs (72 atoms): 127 to 160 s each on 8 vCPUs (Intel Xeon).", "vdW-DF2 relaxation, 2 runs (72 atoms): 152 to 205 s each on 8 vCPUs (AMD EPYC).", "vdW-DF2 single point, 2 runs (72 atoms): 89 to 162 s each on 8 vCPUs (AMD EPYC, Intel Xeon).", "RPBE relaxation, 2 runs (72 atoms): 143 to 164 s each on 8 vCPUs (Intel Xeon).", "RPBE single point, 2 runs (72 atoms): 101 to 258 s each on 8 vCPUs (AMD EPYC, Intel Xeon)."]}